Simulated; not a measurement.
{"step": "AlBr2I* → AlBrI* + Br*", "face": "Al₃Sc(111)", "about": "Part of a network of reactions for the thermal atomic layer deposition of Al3Sc on itself. The slab was cut from the crystal at rev-vdW-DF2's lattice (a = 4.094 Å), and is 7.3 Å thick, with its lowest 50% of atoms held and Al and Sc outermost. In rev-vdW-DF2 it had the lowest surface energy of 9 endings of 5 low-index faces that aren't polar, each in its smallest cell, at chemical potentials midway between those of the film's equilibria with its two neighbouring solids. In rev-vdW-DF2's tests of this slab with Cl, CO and an adatom, a finer k-mesh than the energies' moved an energy of adsorption by up to 0.03 eV (2.3%), a wider cell (where the site was the same) by 0.04 eV (2.8%), and more held layers by 0.11 eV (7.6%), where the percentages are of those energies' mean size.", "method": "Plane-wave PAW DFT in our DFT code. rev-vdW-DF2 made the structures and vibrations, from starts that learned potentials proposed, and r²SCAN+rVV10, optB88-vdW and RPBE are single points on those structures. optB88-vdW is close kin to rev-vdW-DF2, so their agreement shows little, and RPBE has no dispersion, so it binds large fragments too weakly. A star marks what is adsorbed. Each fragment is alone in its cell on a clean face, where a film that grows is crowded and rough. Energies are electronic, with no zero-point energy unless they say so. The slab is Al48Sc16, with its lowest 32 atoms held, in a cell of 1.16 nm² by 25 Å, with a dipole correction. Its k-mesh is 2×2 shifted for structures and 3×3 shifted for energies, which are extrapolated from a Gaussian smearing of 0.2 eV. Each energy had a search for lower electronic states. rev-vdW-DF2's also tested for a magnet, and the other methods have spin only where it found one. Wavenumbers are with the slab held still, so by the reduced mass the stretch of a bond to one of its atoms is too low, by up to about half where that atom is much the lighter. Reactants and products are each at their lowest found, and apart, from runs that aren't among those timed here. Free molecules and solids were relaxed in rev-vdW-DF2 too, in cells and meshes of their own, and each method has one cutoff for them and the slab. Atoms count as bonded within 1.22 times the sum of their covalent radii plus 0.1 Å, and hollows of different stacking aren't told apart.", "search": "The learned potential PET-MAD began 18 scans and 40 guesses with the bonds half made, and refined the lowest, which it also tried at 24 other places. Another learned potential climbed from 32 copies of the lowest tops. DFT tried 3 of the lowest paths, and a lower one may exist. Moves between sites and conformers are taken to be faster than the step. One calculator jumped between all these structures, which is the likely cause of any warning on its trajectory's energy.", "known_errors": ["Against 15 barriers of small molecules on Ru, Rh, Ir and NiAl, derived from measurements (three are those of functionals that match molecular beams, one of them RPBE), the mean absolute error was 0.41 eV (46% of the mean size) in rev-vdW-DF2, 0.50 (55%) in r²SCAN+rVV10, 0.35 (39%) in optB88-vdW and 0.16 (18%) in RPBE. On average rev-vdW-DF2 put the 7 from the gas 0.56 eV (77%) too low, the 5 splittings on the surface 0.29 eV (31%) too low and the 3 recombinations 0.28 eV (22%) too high. In rev-vdW-DF2, 29 differences between them of over 0.2 eV (0.87 on average) were 58% off, and 86% had the right sign. So rev-vdW-DF2 missed our pass mark (0.2 eV and 25%, with differences under 50% off and 85% right in sign). RPBE met it. Trends between faces are barely tested. No measured case had a halogen, a precursor or a large ligand, or was on Mo or a silicide.", "In all 26 whole reactions that were checked against tabulated enthalpies (of metal halides, carbonyls and RuO₄), all four methods put the way from the gaseous precursor to the film too far uphill, by a mean 1.6 to 1.9 eV a molecule (47% to 57% of the mean size). Their spread doesn't show this error, and how it's shared among the steps is unknown.", "A random 162 steps were searched again on PET-MAD alone, about three times as hard and from another seed. In rev-vdW-DF2 its top was over 0.1 eV lower (about 14% of a typical barrier) in 24, and that much higher in 11. Only 10 of the lower ones were converged saddles that lead to the products, and those were at most 0.5 eV lower.", "As a test of the program alone, VASP made r²SCAN+rVV10 single points on the same structures for 1099 steps of smaller fragments without spin. Its barriers differed from our DFT code's by a mean 0.004 eV (0.6% of their mean size), and by at most 0.03."], "outcome": "The top is a saddle that was converged on DFT's forces, with a negative curvature along its mode. DFT relaxations from its two sides gave the structures before and after it. Those could stop at 0.05 eV/Å, so either may be a shelf and no true minimum.", "top_above_the_reactants_eV": {"rev-vdW-DF2": 0.23, "r²SCAN+rVV10": 0.32, "optB88-vdW": 0.21, "RPBE": 0.33, "range": "0.12 eV, 44% of their mean size (0.11 eV without RPBE)"}, "top_above_the_free_molecule_eV": {"rev-vdW-DF2": -2.04, "r²SCAN+rVV10": -2.0, "optB88-vdW": -2.08, "RPBE": -0.89, "range": "1.19 eV, 68% of their mean size (0.08 eV without RPBE)", "signs": "agree"}, "reaction_energy_eV": {"rev-vdW-DF2": -0.08, "r²SCAN+rVV10": -0.09, "optB88-vdW": -0.07, "RPBE": -0.12, "range": "0.05 eV, of values near zero (0.02 eV without RPBE)", "signs": "agree"}, "rates": {"about": "By transition-state theory, at kT/h over the highest in free energy of the top and the two sides, with no tunnelling, diffusion or count of equivalent paths. Where two fragments meet, a constant is per site, and is to be multiplied by both coverages. The adsorbate's atoms vibrate harmonically on a rigid slab, with imaginary modes and those under 50 cm⁻¹ raised to that, which understates the entropy of what is loosely bound.", "°C": [200, 300, 400], "forward": {"rev-vdW-DF2_zero_point_change_to_the_top_eV": -0.01, "rev-vdW-DF2_prefactor_over_the_top_at_300_°C_per_s": "3.1e+12", "log10_rate_constant_per_s": {"rev-vdW-DF2": [10.2, 10.6, 10.9], "r²SCAN+rVV10": [9.2, 9.8, 10.2], "optB88-vdW": [10.4, 10.8, 11.0], "RPBE": [9.1, 9.7, 10.1], "range": [1.3, 1.1, 0.9], "range_without_RPBE": [1.2, 1.0, 0.8]}}, "backward": {"rev-vdW-DF2_zero_point_change_to_the_top_eV": -0.01, "rev-vdW-DF2_prefactor_over_the_top_at_300_°C_per_s": "2.3e+12", "log10_rate_constant_per_s": {"rev-vdW-DF2": [9.2, 9.7, 10.1], "r²SCAN+rVV10": [8.1, 8.8, 9.4], "optB88-vdW": [9.5, 10.0, 10.4], "RPBE": [7.7, 8.5, 9.1], "range": [1.8, 1.5, 1.3], "range_without_RPBE": [1.4, 1.2, 1.0]}}, "from_the_gas": {"about": "Of an ideal gas that is trapped at every collision, and then either leaves or takes this step, on 15 sites a nm².", "collisions_per_site_and_s_at_10_Pa": [4600.0, 4100.0, 3800.0], "log10_chance_per_collision": {"rev-vdW-DF2": [0.0, 0.0, 0.0], "r²SCAN+rVV10": [0.0, 0.0, 0.0], "optB88-vdW": [0.0, 0.0, 0.0], "RPBE": [0.0, 0.0, 0.0], "range": [0.0, 0.0, 0.0], "range_without_RPBE": [0.0, 0.0, 0.0]}}}, "in_rev-vdW-DF2": {"apart": {"AlBr2I*": "Al to 2 Al and 1 Sc; Br to 1 Sc; I to 1 Al and 1 Sc", "AlBrI*": "Al to 2 Al and 1 Sc; I to 1 Sc", "Br*": "Br to 2 Al and 1 Sc"}, "along_the_path": {"before": {"eV_against_the_top_on_the_structures_mesh": -0.17, "parting_Al1–Br3_Å": 2.48, "bonded": "Al to 2 Al and 1 Sc; Br to 1 Sc (×2); I to 1 Sc"}, "top": {"eV_against_the_top_on_the_structures_mesh": 0.0, "parting_Al1–Br3_Å": 3.31, "bonded": "Al to 2 Al and 1 Sc; Br to 1 Sc (×2); I to 1 Sc"}, "after": {"eV_against_the_top_on_the_structures_mesh": -0.26, "parting_Al1–Br3_Å": 5.35, "bonded": "Al to 2 Al and 1 Sc; Br to 1 Sc; Br to 2 Al and 1 Sc; I to 1 Sc"}}, "at_the_top": {"bonds_to_the_slab_Å": {"Al1–Al(s)": [2.59, 2.68], "Al1–Sc(s)": [2.99], "Br2–Sc(s)": [2.99], "Br3–Sc(s)": [2.58], "I4–Sc(s)": [3.23]}, "own_bonds_Å": {"Al1–Br2": 2.38, "Al1–I4": 2.65}, "bader_charge_e": -1.19, "bader_charges_e": {"Al1": 0.87, "Br2": -0.77, "Br3": -0.64, "I4": -0.65}, "work_function_eV": {"clean": 4.43, "with_it": 4.8}, "d_band_centre_of_the_bonded_atoms_when_clean_eV": 1.95, "largest_move_of_a_slab_atom_Å": 0.3, "wavenumbers_cm-1": "36i 26 32 38 44 54 64 82 128 162 301 326", "structure_Å": "Al1 0.00 0.00 1.86; Br2 1.82 -1.01 3.00; Br3 -0.47 3.19 2.58; I4 -2.41 -0.48 2.84; Sc(s) 2.03 -1.20 0.02; Al(s) -0.81 -1.43 -0.26; Al(s) 0.73 1.38 -0.21; Sc(s) -0.81 3.79 0.09; Sc(s) -3.66 -1.19 -0.06"}}, "notes": ["No barrier was sought between the gas and its adsorbed state."], "run_times": ["a search for a fragment's poses with the learned potential PET-MAD (68 atoms): 301 s on 16 vCPUs (AMD EPYC).", "a search for a step's saddles with the learned potential PET-MAD (68 atoms): 563 s on 16 vCPUs (Intel Xeon).", "rev-vdW-DF2 search for a saddle and its ends in our DFT code, with the learned potential PET-MAD choosing the steps, 2 runs (68 atoms): 237 to 266 s each on 16 vCPUs (AMD EPYC).", "rev-vdW-DF2 relaxation of a slab in our DFT code (64 atoms): 17 s on 16 vCPUs (AMD EPYC).", "rev-vdW-DF2 single point on a slab in our DFT code, with a search for lower electronic states, 3 runs (64 to 68 atoms): 14 to 135 s each on 16 vCPUs (AMD EPYC).", "r²SCAN+rVV10 single point on a slab in our DFT code, with a search for lower electronic states, 2 runs (64 to 68 atoms): 59 to 84 s each on 16 vCPUs (AMD EPYC).", "optB88-vdW single point on a slab in our DFT code, with a search for lower electronic states, 2 runs (64 to 68 atoms): 23 to 38 s each on 16 vCPUs (AMD EPYC, Intel Xeon).", "RPBE single point on a slab in our DFT code, with a search for lower electronic states, 2 runs (64 to 68 atoms): 12 to 23 s each on 16 vCPUs (AMD EPYC).", "searches for saddles and their ends with a learned potential, and not DFT (68 atoms): 18 s on one shared H100.", "rev-vdW-DF2 force constants of an adsorbate by finite differences in our DFT code (68 atoms): 160 s on 16 vCPUs (AMD EPYC)."]}